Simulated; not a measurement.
{"title": "The binding of Zn–C pairs in Cu", "host": {"structure": "face-centred cubic", "space_group": "Fm-3m (225)", "sites_in_the_supercell": 108, "its_shortest_side_Å": 10.7}, "method": "Plane-wave PAW DFT in VASP 6.6.1, at 0 K and with no zero-point energy, in one periodic supercell of the ideal crystal. The learned potential PET-MAD proposed starts, and r²SCAN relaxed them. PBEsol and RPBE are single points on those structures, scaled to each one's own volume, and might themselves prefer others. All three share r²SCAN's corrections for a denser k-mesh and for elastic images. Relaxations were at a fixed lattice, at 420 eV on a 2×2×2 shifted mesh. The pairs' began shaken, and any symmetry that they nearly ended with was then made exact. The guests' values are from final single points at 500 eV, on a 4×4×4 shifted mesh, with Gaussian smearing of 0.2 eV extrapolated to none. The denser mesh is 6×6×6 shifted, with r²SCAN's density held, so VASP warns of its stress and forces, which aren't used. The potential relaxed 33 placings of the pair, and r²SCAN 3 of those: the nearest few, and the potential's lowest. So a lower form, or a bound one further apart, can have been missed. Sites are compared without the correction for images, with a replaced atom going to the bulk. No run with a guest had spin.", "definitions": "A binding energy is the total energy of the two lone guests' cells, less that of the pair's cell and the perfect one, so it's positive where they attract. It's corrected for each cell's elastic energy with its periodic images, by point dipoles in an anisotropic continuum, from r²SCAN's stresses and stiffness in all three methods. Each guest is on the site that r²SCAN found lowest for it alone, of those listed as tried, and may shift in a pair. Only the lowest place of each sort is given, and another, such as a second kind of void, can lie within 0.03 eV. The host lacks only the atoms that the guests replace. No further vacancy, antisite or third guest takes part, and nothing precipitates, though any of those may lie far lower. Spins are collinear, with no spin–orbit coupling. A relaxation volume is that by which the free crystal would swell, and a moment is that in the atom's own sphere. A guest's neighbours are the host's atoms up to 0.35 Å beyond its nearest. A lone guest's offset of under 0.1 Å from its site may only be left from a shaken start.", "lab_check": "Pairs of a substitutional and an interstitial guest missed our mark against measurements. For O with Ti, V and Ta in Nb, r²SCAN binds too weakly by 0.19, 0.14 and 0.24 eV (27, 25 and 80%), so its mean error is 37% of their mean binding, where the mark was 30%. The signs and the order are right. Those measurements (Lauf and Altstetter, Acta Metall. 27, 1979) rest on a model of trapping in alloys of a few per cent. No other host, and no interstitial but O, was checked.", "known_errors": "The cell's size is probably the largest error. Going from 108 to 256 atoms moved r²SCAN's binding energy of the closest pair by 0.004 eV (2%) for Al–Al in Cu and 0.005 (10%) for Cu–Cu in Al, but by 0.08 (48%) for Ti–O in Al, whose greatest fell by 0.06 (60%). So one of under about 0.1 eV may be the cell's, even where the methods agree. Relaxing at the coarser settings can leave 0.02 eV, which is 20% of a weak binding of 0.1 eV. In five cases, denser meshes moved r²SCAN's by up to 0.024 eV (at most 14% of a case's largest), and the other two methods', with the shared correction, by up to 0.04 (at most 42%). In two, a higher cutoff with harder datasets moved them by up to 0.008 eV (5%). Those tests moved a lone guest's relaxation volume by up to 1.3 Å³ (20%). A harder search with the same potential, from another seed, found no lower pair in 6 of 6 cases. All these tests were in Al or Cu, but for one of the self-consistent mesh in Mo. Halving the smearing moves a binding energy by 0.005 eV on average (5% of a weak one), and by up to 0.025. No second code has repeated these values.", "host's_volume_per_atom_Å³": {"r²SCAN": 11.39, "PBEsol": 11.31, "RPBE": 12.41}, "lone_guests_in_r²SCAN": {"Zn": {"site": "in place of Cu", "neighbours_Å": "12 Cu at 2.54", "off_its_site_Å": 0.0, "Bader_charge": 0.28, "relaxation_volume_Å³": 2.0, "principal_elastic_dipoles_eV": [2.1, 2.1, 2.1]}, "C": {"site": "between the sites", "other_sites_tried_eV_above_it": {"off-centre in a vacancy of Cu": 0.98}, "neighbours_Å": "6 Cu at 1.91", "Bader_charge": -0.93, "relaxation_volume_Å³": 9.6, "principal_elastic_dipoles_eV": [9.8, 9.8, 9.8]}}, "pairs": [{"distance_Å": 2.03, "binding_energy_eV": {"r²SCAN": -0.253, "PBEsol": -0.27, "RPBE": -0.213}, "of_which_the_corrections_eV": {"for_images": 0.011, "to_the_densest_mesh": 0.025}, "r²SCAN": {"shared_neighbours": 4, "change_in_relaxation_volume_Å³": 0.4, "host's_largest_move_Å": 0.17, "Zn": {"neighbours_Å": "4 Cu at 2.46, 4 Cu at 2.58, 4 Cu at 2.74", "off_its_site_Å": 0.18, "Bader_charge": 0.41}, "C": {"neighbours_Å": "1 Cu at 1.89, 4 Cu at 1.91", "Bader_charge": -1.01}}}, {"distance_Å": 3.14, "binding_energy_eV": {"r²SCAN": 0.004, "PBEsol": 0.009, "RPBE": 0.012}, "of_which_the_corrections_eV": {"for_images": 0.008, "to_the_densest_mesh": 0.019}, "r²SCAN": {"shared_neighbours": 3, "change_in_relaxation_volume_Å³": -0.1, "host's_largest_move_Å": 0.13, "Zn": {"neighbours_Å": "3 Cu at 2.52, 6 Cu at 2.56, 3 Cu at 2.58", "off_its_site_Å": 0.04, "Bader_charge": 0.29}, "C": {"neighbours_Å": "3 Cu at 1.90, 3 Cu at 1.91", "Bader_charge": -0.94}}}, {"distance_Å": 4.02, "binding_energy_eV": {"r²SCAN": 0.006, "PBEsol": 0.006, "RPBE": 0.011}, "of_which_the_corrections_eV": {"for_images": 0.007, "to_the_densest_mesh": 0.017}, "r²SCAN": {"shared_neighbours": 1, "change_in_relaxation_volume_Å³": -0.1, "host's_largest_move_Å": 0.12, "Zn": {"neighbours_Å": "1 Cu at 2.49, 1 Cu at 2.52, 4 Cu at 2.54, 2 Cu at 2.55, 2 Cu at 2.56, 2 Cu at 2.57", "off_its_site_Å": 0.03, "Bader_charge": 0.27}, "C": {"neighbours_Å": "1 Cu at 1.90, 5 Cu at 1.91", "Bader_charge": -0.94}}}], "greatest_binding_energy_of_these_eV": {"r²SCAN": 0.006, "PBEsol": 0.009, "RPBE": 0.012}, "the_methods'_agreement": {"the_closest_form": "repels in r²SCAN, PBEsol and RPBE", "each_method's_lowest_form": "is within 0.02 eV of no binding in r²SCAN, PBEsol and RPBE", "methods_that_prefer_another_form_than_r²SCAN's_by_over_0.02_eV": "none"}, "atoms_near_r²SCAN's_lowest_pair_Å": "Zn 0.00 0.00 0.00; C -3.60 0.00 -1.81; Cu -5.50 0.00 -1.81; Cu -3.59 0.00 -3.72; Cu -3.59 0.00 0.10; Cu -1.69 0.00 -1.83; Cu -3.59 1.91 -1.81; Cu -3.59 -1.91 -1.81; Cu 1.78 0.00 1.79; Cu -0.01 1.80 1.78; Cu -0.01 -1.80 1.78; Cu 1.78 1.81 -0.01; Cu 1.78 -1.81 -0.01; Cu -1.79 0.00 1.81; Cu 1.78 0.00 -1.82; Cu -1.79 1.82 0.00; Cu -1.79 -1.82 0.00; Cu 0.01 1.82 -1.82; Cu 0.01 -1.82 -1.82; Cu -5.40 1.81 -3.62; Cu -5.40 -1.81 -3.62; Cu -5.40 1.81 0.00; Cu -5.40 -1.81 0.00; Cu -1.78 1.81 -3.62; Cu -1.78 -1.81 -3.62", "run_times": ["a reference's energy against its size, by r²SCAN in VASP (1 atoms): 138 s on 32 vCPUs (AMD EPYC).", "a reference's energy against its size, by PBEsol in VASP (1 atoms): 50 s on 32 vCPUs (AMD EPYC).", "a reference's energy against its size, by RPBE in VASP (1 atoms): 55 s on 32 vCPUs (AMD EPYC).", "a relaxation by r²SCAN at the quick settings, in VASP, 9 runs (108 to 109 atoms): 539 to 1,865 s each on 32 vCPUs (AMD EPYC, Intel Xeon).", "the strained host, for its stiffness, by r²SCAN in VASP, 6 runs (1 atoms): 391 to 592 s each on 32 vCPUs (AMD EPYC).", "tests of the perfect cell for a distortion and a moment, by r²SCAN in VASP (108 atoms): 4,659 s on 32 vCPUs (AMD EPYC).", "a single point by r²SCAN at the final settings, and on a denser mesh with its density held, in VASP, 7 runs (108 to 109 atoms): 1,331 to 8,048 s each on 32 vCPUs (AMD EPYC, Intel Xeon).", "a search with the learned potential PET-MAD, 6 runs: 54 to 161 s each on 8 vCPUs (AMD EPYC, Intel Xeon).", "a single point by PBEsol at the final settings, in VASP, 6 runs (108 to 109 atoms): 366 to 2,268 s each on 32 vCPUs (AMD EPYC, Intel Xeon).", "a single point by RPBE at the final settings, in VASP, 6 runs (108 to 109 atoms): 449 to 1,789 s each on 32 vCPUs (AMD EPYC, Intel Xeon)."]}